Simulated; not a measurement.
{"material": "amorphous Ge₃₄As₃₂Te₃₄", "family": "selector and phase-change alloys", "design": {"base": "Ge", "second": "Te", "second_percent": 34, "third": "As", "third_percent": 32, "fourth": null, "fourth_percent": 0}, "nominal_atomic_percent": {"As": 32.0, "Ge": 34.0, "Te": 34.0}, "method": "One cell of this glass, which learned potentials quenched from the melt and DFT then relaxed. One cell's values scatter about the glass's. The melts were cooled under a load, which was chosen to bring six trial glasses near their measured densities. So fast a quench leaves more disorder than a real glass has, and the composition may really crystallise or unmix. VASP then calculated the cells in r²SCAN+rVV10 at one k-point, without spin. A cell counts as relaxed if no force is over 0.15 eV/Å. A learned potential proposes how the ions follow a strain or a field, and directions in which it slides are pinned. That can leave one cell's modulus a fifth too high. The moduli are Voigt's averages, an upper bound. Neighbours are counted within 0.4 Å of the sum of their covalent radii but not across four-membered rings, and their means are over the atoms. The mean bond length averages each kind of bond's median. The formation energy is from the elements' crystals and molecules, whose runs had their own cutoff and k-meshes, with no correction. The electrons' responses are plain r²SCAN's. The spectrum is of independent electrons on a finer mesh, with the empty bands raised by HSE06's shift. Tauc's line is fitted where α is 100,000 to 400,000 per cm. The index is at 1550 nm, from that spectrum alone. The index leaves out the defects' absorption, below the Tauc gap or under 0.25 eV in r²SCAN. A nearly gapless cell's index can be a fifth from the others'.", "check_against_measurements": {"summary": "Against measurements on chalcogenide films and glasses, this method's mean error, and its root-mean-square error in a change, were: density 3% low and 4% (32 cases, and 1 with no value); Young's modulus 14% low and 20% (32 cases); index 7% high and 11% (18 cases); dielectric constant κ 4% high and 24% (8 cases, and 2 with no value); Tauc gap 22% low and 29% (27 cases). Over amorphous materials of all sorts, they were 1% high and 2% for 50 bond lengths, and 1% high and 13% for 53 coordination numbers. Between like materials the Tauc gap did no better than predicting no change. There were too few cases to judge dielectric constant κ. No formation energy or thermal conductivity was compared.", "properties": {"density": {"bar": "met", "least_change_taken_as_resolved": "10%"}, "Young's modulus": {"bar": "missed, with an error in a change of 20%, against a bar of 13% and 44% for predicting no change", "least_change_taken_as_resolved": "22%"}, "refractive index": {"bar": "missed, with an error in a change of 11%, against a bar of 3.5% and 22% for predicting no change", "least_change_taken_as_resolved": "13%"}, "mean bond length": {"bar": "missed, with an error in a change of 2.7% among films, against a bar of 2% and 22% for predicting no change", "least_change_taken_as_resolved": "4%"}, "mean coordination number": {"bar": "missed, with an error in a change of 13% (15% among films), against a bar of 10% and 69% for predicting no change", "least_change_taken_as_resolved": "17%"}}, "failed": {"Tauc gap, between like materials": "an error in a change of 29%, against a bar of 9% and 24% for predicting no change"}}, "atoms_in_the_cell": {"As": 32, "Ge": 34, "Te": 34}, "density_g_per_cm3": 5.106, "youngs_modulus_gpa": 29.088, "mean_coordination": 2.96, "mean_bond_length_angstrom": 2.56, "formation_energy_ev_per_atom": 0.079, "static_dielectric_constant": 19.189, "refractive_index": 4.218, "tauc_gap_ev": 0.673, "bulk_modulus_gpa": 20.637, "shear_modulus_gpa": 11.496, "electronic_dielectric_constant": 13.965, "hse06_gap_between_levels_at_gamma_ev": 0.818, "failures": [], "structure_from_the_learned_potential": {"cubic_cell_side_angstrom": 14.405, "positions_angstrom": {"As": [[4.77, 4.674, 13.6], [12.9, 9.413, 13.958], [2.304, 7.783, 4.419], [9.816, 7.968, 9.459], [6.796, 3.871, 9.939], [12.664, 8.927, 11.546], [5.477, 7.669, 1.802], [6.443, 6.44, 13.306], [9.695, 1.656, 8.387], [11.934, 12.423, 11.266], [11.692, 7.407, 0.355], [10.993, 7.122, 11.48], [1.904, 4.27, 3.866], [4.297, 1.282, 0.414], [14.335, 0.313, 13.884], [10.435, 13.029, 7.514], [11.746, 9.213, 8.513], [3.748, 12.331, 10.722], [3.481, 9.39, 7.657], [2.726, 14.219, 9.534], [2.171, 9.138, 11.579], [2.753, 13.199, 5.955], [8.437, 5.244, 14.172], [10.364, 14.233, 11.887], [13.638, 1.13, 9.516], [0.328, 6.965, 8.744], [8.098, 2.791, 13.669], [8.605, 8.261, 5.692], [1.579, 9.511, 6.015], [1.573, 5.862, 5.733], [5.003, 0.836, 12.509], [3.936, 7.582, 10.853]], "Ge": [[11.288, 1.426, 10.288], [14.244, 2.674, 1.241], [6.58, 1.972, 1.005], [11.864, 0.406, 13.783], [2.706, 7.274, 8.708], [9.254, 5.882, 5.737], [1.774, 14.266, 2.128], [6.124, 3.062, 12.256], [5.049, 13.043, 6.879], [8.579, 8.173, 3.198], [0.485, 13.522, 10.266], [5.571, 12.131, 9.12], [0.773, 7.992, 2.407], [0.277, 7.661, 11.021], [10.762, 11.336, 9.333], [5.077, 10.593, 3.967], [11.283, 1.906, 6.52], [9.5, 7.708, 13.457], [9.307, 3.826, 9.456], [10.971, 7.605, 2.742], [8.54, 11.128, 10.365], [2.762, 11.16, 4.635], [7.98, 5.687, 2.245], [10.869, 9.26, 6.152], [2.405, 10.248, 14.188], [11.299, 11.224, 13.378], [2.99, 1.519, 11.28], [3.977, 2.553, 5.858], [4.945, 13.437, 1.598], [2.428, 10.578, 9.58], [5.849, 10.114, 1.664], [3.133, 5.493, 11.925], [0.421, 2.716, 5.059], [7.455, 1.86, 4.851]], "Te": [[1.288, 11.558, 2.542], [11.423, 12.858, 1.024], [7.468, 4.148, 6.444], [3.875, 5.633, 6.988], [0.709, 5.88, 12.895], [0.14, 11.469, 8.698], [10.382, 5.022, 3.373], [4.974, 11.198, 13.874], [1.706, 1.953, 7.121], [12.832, 3.975, 6.223], [10.799, 11.715, 5.291], [11.118, 3.791, 11.371], [6.659, 9.768, 9.186], [14.292, 5.308, 2.513], [5.479, 8.002, 4.426], [12.701, 8.109, 4.656], [7.552, 14.16, 1.885], [6.322, 3.66, 2.978], [11.663, 2.739, 0.522], [10.085, 1.185, 4.363], [8.387, 10.546, 2.093], [0.736, 12.501, 12.733], [12.863, 14.232, 7.206], [8.755, 10.567, 12.957], [5.654, 1.118, 7.502], [6.804, 12.015, 5.245], [13.926, 0.876, 3.393], [7.524, 13.526, 10.152], [0.598, 2.191, 12.198], [10.656, 5.818, 8.057], [3.717, 0.35, 4.048], [3.025, 7.679, 0.736], [3.199, 3.738, 9.961], [7.112, 6.321, 10.741]]}}, "structure_relaxed_by_dft": {"cubic_cell_side_angstrom": 14.413, "positions_angstrom": {"As": [[4.807, 4.759, 13.584], [12.969, 9.469, 13.988], [2.331, 7.852, 4.419], [9.728, 8.046, 9.683], [6.795, 3.61, 10.008], [12.696, 8.943, 11.59], [5.439, 7.637, 1.588], [6.401, 6.496, 12.986], [9.763, 1.775, 8.542], [11.978, 12.391, 11.262], [11.847, 7.45, 0.435], [11.002, 7.178, 11.613], [1.879, 4.232, 3.856], [4.331, 1.412, 0.541], [0.02, 0.096, 13.935], [10.275, 13.036, 7.491], [11.639, 9.255, 8.614], [3.757, 12.277, 10.682], [3.563, 9.363, 7.6], [2.761, 14.206, 9.558], [2.126, 9.111, 11.529], [2.735, 13.271, 5.763], [8.413, 5.383, 13.876], [10.446, 14.204, 11.927], [13.653, 1.112, 9.471], [0.307, 7.077, 8.642], [8.129, 2.847, 13.756], [8.71, 8.021, 5.823], [1.638, 9.575, 6.032], [1.428, 5.905, 5.651], [5.062, 0.789, 12.683], [3.904, 7.584, 10.815]], "Ge": [[11.383, 1.434, 10.385], [14.121, 2.535, 1.612], [6.62, 2.165, 1.149], [11.952, 0.28, 13.823], [2.705, 7.262, 8.643], [9.704, 5.646, 5.777], [1.496, 0.661, 1.84], [6.131, 3.031, 12.36], [5.02, 13.068, 6.739], [8.561, 8.094, 3.345], [0.499, 13.5, 10.209], [5.515, 12.128, 8.998], [0.751, 8.418, 2.504], [0.26, 7.645, 10.963], [10.675, 11.387, 9.361], [5.1, 10.564, 3.841], [11.224, 2.032, 6.589], [9.63, 7.756, 13.637], [9.343, 3.891, 9.708], [10.989, 7.543, 2.76], [8.464, 11.229, 10.402], [2.802, 11.151, 4.534], [8.146, 5.824, 1.942], [10.82, 9.183, 6.259], [2.445, 10.155, 14.12], [11.278, 11.195, 13.382], [3.058, 1.437, 11.381], [4.037, 2.584, 5.894], [4.904, 13.588, 1.787], [2.45, 10.538, 9.511], [5.854, 10.074, 1.521], [3.157, 5.46, 11.866], [0.413, 2.707, 5.182], [7.263, 2.185, 5.044]], "Te": [[1.243, 11.163, 2.445], [11.371, 12.795, 1.066], [7.536, 4.322, 6.671], [3.776, 5.581, 6.875], [0.717, 5.784, 12.776], [0.164, 11.42, 8.655], [10.497, 4.943, 2.807], [4.998, 11.078, 13.718], [1.801, 1.877, 7.172], [12.883, 4.036, 6.375], [10.898, 11.642, 5.381], [11.222, 3.742, 11.554], [6.708, 9.806, 9.116], [14.271, 5.034, 2.381], [5.705, 7.945, 4.176], [12.69, 7.998, 4.741], [7.483, 14.357, 2.144], [6.384, 4.094, 2.927], [11.769, 2.647, 0.456], [9.81, 1.222, 4.565], [8.413, 10.392, 2.062], [0.797, 12.389, 12.633], [12.712, 14.259, 7.285], [8.709, 10.565, 12.971], [5.764, 1.085, 7.439], [6.803, 12.004, 5.152], [13.79, 0.742, 3.698], [7.442, 13.625, 9.979], [0.752, 2.136, 12.437], [10.542, 5.904, 8.385], [3.619, 0.526, 3.938], [2.933, 7.596, 0.736], [3.339, 3.643, 9.969], [6.708, 6.171, 10.32]]}}, "run_times": ["melt and quench on a learned NEP in LAMMPS, and an anneal on PET-MAD-S 1.6, 6 runs (100 atoms): 931 to 1,310 s each on 4 vCPUs (AMD EPYC).", "r²SCAN+rVV10 relaxation in VASP, 6 runs (100 atoms): 529 to 937 s each on 16 vCPUs (AMD EPYC, Intel Xeon).", "r²SCAN response to a field in VASP, 3 runs (100 atoms): 1,293 to 2,306 s each on 16 vCPUs (AMD EPYC, Intel Xeon).", "r²SCAN+rVV10 force constants in VASP, 3 runs (100 atoms): 515 to 688 s each on 16 vCPUs (AMD EPYC).", "r²SCAN+rVV10 elastic constants in VASP, 6 runs (100 atoms): 848 to 1,078 s each on 16 vCPUs (AMD EPYC, Intel Xeon).", "HSE06 levels in VASP, 4 runs (100 atoms): 180 to 231 s each on 16 vCPUs (AMD EPYC, Intel Xeon).", "r²SCAN optical spectrum in VASP, 4 runs (100 atoms): 348 to 593 s each on 16 vCPUs (AMD EPYC, Intel Xeon).", "r²SCAN response to a field in VASP, with no result: 90 s on 16 vCPUs (AMD EPYC)."]}